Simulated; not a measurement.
{"formula": "PdCrO4", "space_group": "Cmmm", "property": "phonon spectrum", "method": {"name": "harmonic phonons by finite displacements in r²SCAN", "program": "The DFT code for the forces and phonopy 4.13 for the interpolation, with our own scripts for the force constants and sums", "known_error": "In our tests of r²SCAN on magnetic insulators, mostly with a U, the highest optical frequency at Γ, without any longitudinal shift, was typically 1% from the measured one and at worst 35% (17 crystals), and the entropy, which lacks the spins' part, up to 22% too low (4)."}, "notes": ["The force constants are from frozen waves at 9 distinct wavevectors, on a superlattice that is at least 8 Å across.", "The sums over the modes are given whether or not the crystal survives to each temperature, and leave out anharmonicity, thermal expansion and the spins' part.", "An instability between the calculated wavevectors could be missed, as could a weak one to a uniform strain.", "The Debye temperature is that of a Debye spectrum with the same mean frequency, and can lie far from the usual one, which rests on the sound waves.", "Wavevectors q are in the reciprocal axes of the conventional cell.", "The remaining notes are on the crystal's structure and ground state.", "r²SCAN can choose the wrong magnetic order, or give one to a crystal that really has none."], "caution": "Some of these results are doubtful; see the notes after them.", "structure": {"cell": {"a": 6.341, "b": 6.268, "c": 3.009}, "sites": [["Pd", "2a", 0, 0, 0], ["Cr", "2c", 0.5, 0, 0.5], ["O", "4g", 0.3127, 0, 0], ["O", "4j", 0, 0.2046, 0.5]], "relaxed_in": "r²SCAN", "starting_structure": "a calculated one, made by putting other elements into a structure from the Materials Project or the Crystallography Open Database and relaxing it with the learned potential PET-OMat"}, "values": {"has_imaginary_modes": false, "highest_frequency_cm-1": 772, "optical_frequencies_at_gamma_cm-1": [122, 197, 318, 328, 332, 352, 365, 389, 529, 572, 603, 671, 673, 685, 727], "frequencies_at_zone_boundary_cm-1": {"q = (1, 0, 0)": [112, 136, 145, 165, 230, 289, 290, 299, 333, 379, 413, 520, 573, 611, 678, 679, 682, 725], "q = (1/2, 1/2, 0)": [133, 170, 172, 191, 224, 260, 303, 306, 392, 393, 397, 459, 584, 636, 655, 677, 688, 765], "q = (1, 0, 1/2)": [163, 193, 210, 234, 281, 283, 308, 332, 345, 394, 499, 553, 570, 600, 602, 611, 701, 728], "q = (1/2, 1/2, 1/2)": [196, 214, 222, 234, 238, 286, 314, 323, 369, 394, 533, 542, 600, 626, 626, 644, 658, 663], "q = (0, 0, 1/2)": [200, 219, 234, 237, 261, 302, 303, 331, 348, 396, 463, 546, 580, 593, 595, 609, 706, 729]}, "dispersion_cm-1": {"(ζ, 0, 0)": {"ζ = 0": [0, 0, 0, 122, 197, 318, 328, 332, 352, 365, 389, 529, 572, 603, 671, 673, 685, 727], "ζ = 1/4": [33, 44, 114, 142, 191, 319, 320, 327, 360, 380, 387, 508, 572, 665, 669, 673, 684, 734], "ζ = 1/2*": [50, 95, 177, 180, 182, 268, 296, 328, 369, 391, 406, 480, 572, 639, 671, 674, 683, 714], "ζ = 3/4*": [110, 129, 150, 170, 217, 274, 282, 318, 364, 384, 397, 504, 573, 623, 676, 678, 682, 719], "ζ = 1": [112, 136, 145, 165, 230, 289, 290, 299, 333, 379, 413, 520, 573, 611, 678, 679, 682, 725]}, "(0, ζ, 0)": {"ζ = 0": [0, 0, 0, 122, 197, 318, 328, 332, 352, 365, 389, 529, 572, 603, 671, 673, 685, 727], "ζ = 1/4*": [63, 66, 127, 153, 197, 312, 327, 342, 345, 352, 403, 513, 581, 615, 656, 668, 691, 752], "ζ = 1/2*": [105, 120, 186, 207, 213, 274, 299, 327, 341, 376, 416, 499, 590, 628, 637, 671, 700, 772], "ζ = 3/4*": [113, 152, 162, 185, 252, 260, 278, 322, 328, 384, 417, 508, 579, 620, 660, 669, 695, 751], "ζ = 1": [112, 136, 145, 165, 230, 289, 290, 299, 333, 379, 413, 520, 573, 611, 678, 679, 682, 725]}, "(0, 0, ζ)": {"ζ = 0": [0, 0, 0, 122, 197, 318, 328, 332, 352, 365, 389, 529, 572, 603, 671, 673, 685, 727], "ζ = 1/8*": [46, 74, 119, 156, 238, 310, 314, 326, 355, 376, 384, 544, 577, 598, 666, 667, 685, 724], "ζ = 1/4": [96, 141, 218, 226, 274, 297, 310, 323, 330, 371, 415, 560, 574, 589, 639, 648, 707, 725], "ζ = 3/8*": [151, 196, 242, 272, 274, 280, 311, 320, 350, 369, 449, 555, 574, 582, 616, 625, 706, 731], "ζ = 1/2": [200, 219, 234, 237, 261, 302, 303, 331, 348, 396, 463, 546, 580, 593, 595, 609, 706, 729]}}, "density_of_states": {"bin_width_cm-1": 40, "percent_of_modes": [0, 0, 2, 4, 7, 9, 7, 11, 9, 6, 2, 2, 3, 4, 6, 11, 8, 6, 3, 0]}, "mean_frequency_cm-1": 416, "mean_frequency_by_element_cm-1": {"Pd": 271, "Cr": 295, "O": 482}, "debye_temperature_of_the_mean_frequency_K": 798, "widest_gap_cm-1": 0, "zero_point_energy_meV_per_atom": 77.3, "vibrational_free_energy_meV_per_atom": {"50 K": 77, "100 K": 77, "200 K": 71, "298 K": 59, "600 K": -12, "1000 K": -160}, "vibrational_entropy_J_per_K_mol_atoms": {"50 K": 0.4, "100 K": 2.4, "200 K": 8.7, "298 K": 14.9, "600 K": 29.3, "1000 K": 41.3}, "isochoric_heat_capacity_J_per_K_mol_atoms": {"50 K": 1.1, "100 K": 5.4, "200 K": 13.2, "298 K": 17.7, "600 K": 22.7, "1000 K": 24.1}, "isochoric_specific_heat_at_298_K_J_per_g_K": 0.479, "mean_on_site_force_constant_N_per_m": {"Pd": 586, "Cr": 309, "O": 250}, "rms_displacement_along_one_axis_at_298_K_Å": null, "rms_displacement_along_one_axis_at_0_K_Å": null, "rms_displacement_by_axis_at_298_K_Å": null}, "ground_state": {"method": "r²SCAN", "program": "dft", "energy_above_hull_meV_per_atom": 37, "magnetic_order": "antiferromagnetic"}, "notes_on_the_results": {"notes": ["With so small a gap the electrons are smeared by 0.15 eV, as a metal's are, which can put some of them across it.", "The band gap in r²SCAN is too small for Born charges, so the LO–TO splitting is left out near Γ, and the top of each band of modes may be too low. So may the highest frequency, and any gap between the bands may be too wide or not be real.", "No mode is imaginary at the wavevectors that were calculated. Between them the interpolation dips to 32i cm⁻¹ in a few modes, which is probably its own error. Calculated directly at q = (1/4, 0, 0), where it gave 32i, the lowest mode is 33 cm⁻¹.", "The zone's boundary is listed only where a wave doubles the cell. The softest mode there has 58% of its kinetic energy on Pd, 22% on Cr and 20% on O, and moves the atoms mostly along a.", "The spectrum has no gap wider than 6 cm⁻¹.", "The displacements are unsettled and may be far off, and the sums at 50 to 200 K are less sure than the rest, since they rest on the longest waves, which the interpolation makes too soft.", "The forces are those of its calculated antiferromagnetic order at 0 K.", "The dispersion's lines are in the reciprocal axes of the conventional cell, and run from Γ up to the wave that doubles the primitive cell. A point with * is interpolated, which is least sure for the lowest branches, and can make a real mode imaginary. On a superlattice under 10 Å across, a low mode with * can be off by half or more, as one was in our test of HfVGe. Here the interpolation may well make the lowest modes too soft. Without the LO–TO splitting, its longitudinal modes may be too low at ζ = 0, and any interpolated point is less sure.", "The remaining notes are on the crystal's structure and ground state.", "Another structure of this formula, one built by analogy with a form of NiCrO₄, in space group Cmcm, lies 15 meV per atom below the crystal.", "Without a U, the gap in r²SCAN of a compound with moments on an open d shell can be several times too narrow."]}, "run_times": {"this_property": ["r²SCAN single point, 45 runs (spin-polarised): from 18 s (12 atoms, 768 k-points) to 11 min (96 atoms, 98 k-points) on 16 vCPUs (AMD EPYC), summing to 80 min.", "r²SCAN single point, 2 runs (96 atoms, 98 k-points, spin-polarised): 5.2 to 6.3 min each on 32 vCPUs (AMD EPYC).", "phonopy, phonon spectrum and thermal properties from given force constants (6 atoms): 2 s on 4 vCPUs (AMD EPYC).", "phonopy, phonon density of states from given force constants (6 atoms): 2 s on 4 vCPUs (AMD EPYC).", "phonopy, phonon dispersion from given force constants (6 atoms): 2 s on 4 vCPUs (AMD EPYC).", "Together these used 27 vCPU-hours."]}}